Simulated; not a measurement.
{"formula": "MgSnN2", "space_group": "Pna2_1", "property": "quasiparticle band gap", "method": {"name": "G₀W₀ from r²SCAN, without phonons or spin–orbit coupling, but for the values that name the coupling", "program": "dft", "known_error": "In our tests on 16 semiconductors with heavy atoms, none an oxide, G₀W₀ from r²SCAN missed the measured band gap by 0.2 eV on average without spin–orbit coupling, and by 0.13 with it."}, "notes": ["For the gap with spin–orbit coupling, each band edge is moved as the coupling moves it in r²SCAN.", "Excitons absorb light below this gap: by some tens of meV in a covalent semiconductor, by up to several tenths of an eV in an oxide, and by 1 to 4 eV where molecular ions or separate groups, such as NO₂⁻ or VO₄³⁻, hold them.", "The DFT code gives the quasiparticle levels, and our own scripts extrapolate them in plane waves and k-points and interpolate them onto a denser mesh of k-points."], "values": {"band_gap_eV": 2.55, "gap_type": "direct", "valence_top_at": "Γ", "conduction_bottom_at": "Γ", "least_direct_gap_eV": 2.55, "numerical_error_eV": 0.07, "quasiparticle_weight_at_valence_top": 0.75, "quasiparticle_weight_at_conduction_bottom": 0.8, "gap_between_the_same_states_in_r²SCAN_eV": 1.58, "gap_between_the_same_states_with_bare_exchange_eV": 8.4, "band_gap_with_spin_orbit_eV": 2.56, "least_direct_gap_with_spin_orbit_eV": 2.56}, "measured": ["Measured on MgSnN2 (alloy, Fm-3m): band gap 2.3 eV."], "structure": {"cell": {"a": 5.913, "b": 6.878, "c": 5.477}, "sites": [["Mg", "4a", 0.0831, 0.1246, 0], ["Sn", "4a", 0.0834, 0.6257, 0.0029], ["N", "4a", 0.0788, 0.6221, 0.382], ["N", "4a", 0.0852, 0.1276, 0.3843]], "relaxed_in": "r²SCAN", "starting_structure": "a calculated one from the Materials Project"}, "ground_state": {"method": "r²SCAN", "program": "dft", "energy_above_hull_meV_per_atom": 0, "band_gap_eV": 1.58, "band_gap_with_spin_orbit_eV": 1.58, "magnetic_order": "none"}, "notes_on_the_results": {"notes": ["On 32 k-points, with the screening and the empty bands cut off at 100 eV, G₀W₀'s gap is an unconverged 2.26 eV. Extrapolating the mesh, from 16 and 32 points, changes that by +0.05 eV. Extrapolating the basis, by runs with harder PAW files and cutoffs of up to 260 eV on a coarser mesh, and by a remainder that is fitted to higher cutoffs in small cells, changes it by +0.24 eV. The numerical error is about ±0.07 eV, mostly from the basis.", "Spin–orbit coupling changes r²SCAN's gap by under 0.02 eV."]}, "run_times": {"this_property": ["G₀W₀@r²SCAN quasiparticle energies with their ground state, 5 runs (16 atoms): from 11 s (2 k-points, 574 bands, 100 eV screening cutoff) to 75 s (2 k-points, 2,205 bands, 260 eV screening cutoff) on 4 vCPUs (AMD EPYC), summing to 3.1 min.", "G₀W₀@r²SCAN quasiparticle energies with their ground state (16 atoms, 32 k-points, 574 bands, 100 eV screening cutoff): 33 s on 16 vCPUs (AMD EPYC).", "r²SCAN single point with band energies (16 atoms, 48 k-points, bands at 7 k-points): 11 s on 4 vCPUs (AMD EPYC).", "r²SCAN+SOC single point with band energies (16 atoms, 48 k-points, with a search for the band edges over many further k-points): 21 s on 16 vCPUs (AMD EPYC).", "Together these used 28 vCPU-minutes."]}}